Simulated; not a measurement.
{"formula": "HoRu2SiC", "space_group": "Cmcm", "property": "surface energy and work function", "of": {"face": "(1 1 2)", "termination": "Ru, with Si at 0.11 Å beneath it as cut"}, "method": {"name": "r²SCAN on a slab", "program": "our DFT code", "known_error": "In our r²SCAN tests, work functions were 0.2 eV too low on average and up to 0.7 (37 faces of 16 crystals), and five elements' mean surface energies within 21% of measurement; compounds' are untested."}, "notes": ["The surface stress is rough: in our test on one face of a metal, it went from 0.8 to 1.9 N/m with the mesh and the thickness.", "The slab is bare and stoichiometric. A learned potential (PET-OMat) chose its cut and starting positions, from which r²SCAN relaxed it. A reconstruction may have been missed, and no other thickness was tried.", "The remaining notes are on the crystal's structure and ground state.", "Ho is calculated as trivalent, with its 4f electrons held in the core, so their moment and levels are left out. Its PAW file is pslibrary's, regenerated with an added f projector that was set by agreement with VASP."], "values": {"surface_energy_J_per_m2": 1.81, "work_function_eV": 4.17, "tensile_surface_stress_averaged_over_directions_N_per_m": 2.0, "outer_atoms_move_out_from_slab_middle_A": {"Ru": -0.1}}, "structure": {"cell": {"a": 3.772, "b": 11.056, "c": 7.097}, "sites": [["Ho", "4c", 0, 0.4524, 0.25], ["Ru", "8f", 0, 0.1637, 0.0565], ["Si", "4c", 0, 0.7309, 0.25], ["C", "4a", 0, 0, 0]], "relaxed_in": "r²SCAN", "starting_structure": "a calculated one from the Materials Project", "slab": {"atoms": 50, "thickness_A": 12.6, "surface_cell": {"a": 5.84, "b": 10.36, "gamma": 76.4}}}, "ground_state": {"method": "r²SCAN", "program": "our DFT code", "energy_above_hull_meV_per_atom": 0, "magnetic_order_without_4f_moments": "none"}, "notes_on_the_results": {"notes": ["The cut breaks 17.0 Ho–Ru (3.15 to 3.47 Å), 10.2 Ru–Si (2.45 to 2.47 Å), 6.8 Ho–C (2.64 Å), 6.8 Ru–Ru (2.75 to 2.80 Å), 3.4 Ho–Ho (3.70 Å) and 3.4 Ho–Si (3.09 Å) bonds per nm², for the two new faces together."]}, "run_times": {"this_property": ["The learned potential PET-OMat, first guess at the structure, which DFT may not use (10 atoms): 10 s on 4 vCPUs (AMD EPYC).", "The learned potential PET-OMat, screening and relaxations of candidate slabs, 3 runs (at most 112 atoms): from 56 s (1 face) to 6.1 min (15 faces) on 16 vCPUs (AMD EPYC), summing to 8.0 min.", "Our DFT code, r²SCAN relaxation in a fixed cell, 4 runs (cell with vacuum): from 43 s (20 atoms, 100 k-points, 5 steps) to 74 s (60 atoms, 24 k-points, 5 steps) on 16 vCPUs (AMD EPYC), summing to 4.0 min.", "Our DFT code, r²SCAN single point, 8 runs: from 23 s (10 atoms, 2,250 k-points) to 1.8 min (40 atoms, 80 k-points, cell with vacuum) on 16 vCPUs (AMD EPYC), summing to 7.5 min.", "Together these used 5.2 vCPU-hours.", "These runs were for 4 cuts of its faces together."]}}